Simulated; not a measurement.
{"formula": "CsBiGeS4", "space_group": "P2_1/c", "property": "formation and cohesive energy", "units": {"formation energy": "eV per atom", "cohesive energy": "eV per atom"}, "notes": ["The measured volume is a single paper's, mostly at room temperature, and other papers' can differ from it by 1 or 2%.", "These energies are for 0 K, without zero-point motion, and without spin–orbit coupling unless their method names it.", "The starting structure is a measured one from the Crystallography Open Database, with 28 atoms in the primitive cell.", "A method without structure_from relaxed the crystal itself. Its time sums all of its runs on this crystal, with any search of magnetic orders. A method with structure_from starts from that ground state, whose runs its time leaves out, and so does one with relaxed_again_from, which then relaxes the crystal by its own method. Runs on elements and free atoms, which many crystals share, are mostly left out too. Machines differ, so like runs' times can differ severalfold. K-points are counted before symmetry."], "calculated": {"the local density approximation": [{"method": "LDA", "program": "our DFT code", "notes": ["Its PAW files were made for PBE, and in tests two programs' LDA formation energies typically differed by 0.01 eV per atom, and by 0.02 in oxides."], "values": {"formation energy": -0.7}, "volume_above_measured_percent": -7.2, "vCPU_hours": 0.36, "longest_run": "Our DFT code, LDA single point (28 atoms, 12 k-points, spin-polarised): 40 s on 4 vCPUs (Intel Xeon)"}], "GGAs": [{"method": "BLYP", "program": "our DFT code", "values": {"formation energy": -0.666}, "volume_above_measured_percent": 23.4, "vCPU_hours": 0.62, "longest_run": "Our DFT code, BLYP single point (28 atoms, 12 k-points, spin-polarised): 41 s on 4 vCPUs (Intel Xeon)"}, {"method": "PBE", "program": "VASP 6.6.1", "values": {"formation energy": -0.661}, "volume_above_measured_percent": 7.2}, {"method": "PBE", "program": "our DFT code", "values": {"formation energy": -0.668}, "volume_above_measured_percent": 7.0, "vCPU_hours": 0.42, "longest_run": "Our DFT code, PBE single point (28 atoms, 12 k-points, spin-polarised): 40 s on 4 vCPUs (Intel Xeon)"}, {"method": "PBEsol", "program": "our DFT code", "values": {"formation energy": -0.688}, "volume_above_measured_percent": -2.4, "vCPU_hours": 0.36, "longest_run": "Our DFT code, PBEsol single point (28 atoms, 12 k-points, spin-polarised): 41 s on 4 vCPUs (Intel Xeon)"}, {"method": "PBEsol", "program": "VASP 6.6.1", "values": {"formation energy": -0.683}, "volume_above_measured_percent": -2.1}, {"method": "revPBE", "program": "our DFT code", "values": {"formation energy": -0.632}, "volume_above_measured_percent": 18.8, "vCPU_hours": 0.45, "longest_run": "Our DFT code, revPBE single point (28 atoms, 12 k-points, spin-polarised): 44 s on 4 vCPUs (Intel Xeon)"}, {"method": "RPBE", "program": "our DFT code", "values": {"formation energy": -0.635}, "volume_above_measured_percent": 22.6, "vCPU_hours": 0.5, "longest_run": "Our DFT code, RPBE single point (28 atoms, 12 k-points, spin-polarised): 45 s on 4 vCPUs (Intel Xeon)"}], "GGAs with dispersion forces": [{"method": "BEEF-vdW", "program": "VASP 6.6.1", "values": {"formation energy": -0.7}, "volume_above_measured_percent": 9.8}, {"method": "optB86b-vdW", "program": "VASP 6.6.1", "values": {"formation energy": -0.728}, "volume_above_measured_percent": -1.8}, {"method": "optB88-vdW", "program": "VASP 6.6.1", "values": {"formation energy": -0.741}, "volume_above_measured_percent": -0.1}, {"method": "PBE+D3", "program": "our DFT code", "values": {"formation energy": -0.716}, "volume_above_measured_percent": -2.0, "vCPU_hours": 0.36, "longest_run": "Our DFT code, PBE+D3 single point (28 atoms, 12 k-points, spin-polarised): 40 s on 4 vCPUs (Intel Xeon)"}, {"method": "rev-vdW-DF2", "program": "VASP 6.6.1", "values": {"formation energy": -0.715}, "volume_above_measured_percent": -1.1}, {"method": "revPBE+D3", "program": "our DFT code", "values": {"formation energy": -0.733}, "volume_above_measured_percent": -2.7, "vCPU_hours": 0.29, "longest_run": "Our DFT code, revPBE+D3 single point (28 atoms, 12 k-points, spin-polarised): 44 s on 4 vCPUs (Intel Xeon)"}, {"method": "rVV10", "program": "VASP 6.6.1", "values": {"formation energy": -0.707}, "volume_above_measured_percent": 0.9}, {"method": "vdW-DF-cx", "program": "VASP 6.6.1", "values": {"formation energy": -0.725}, "volume_above_measured_percent": -3.0}, {"method": "vdW-DF2", "program": "VASP 6.6.1", "values": {"formation energy": -0.725}, "volume_above_measured_percent": 12.0}, {"method": "vdW-DF3-opt2", "program": "VASP 6.6.1", "values": {"formation energy": -0.716}, "volume_above_measured_percent": -2.3}], "meta-GGAs": [{"method": "LAK", "program": "VASP 6.6.1", "values": {"formation energy": -0.781}, "volume_above_measured_percent": 7.9}, {"method": "MS2", "program": "VASP 6.6.1", "values": {"formation energy": -0.745}, "volume_above_measured_percent": 1.9}, {"method": "revTPSS", "program": "VASP 6.6.1", "notes": ["In our tests this functional took one or more elements, which it isn't run on, to energies that seem too low by over 0.1 eV per atom. A compound could do the same."], "values": {"formation energy": -0.723}, "volume_above_measured_percent": 1.7}, {"method": "r²SCAN", "program": "our DFT code", "values": {"formation energy": -0.778, "cohesive energy": 3.44}, "volume_above_measured_percent": 3.5, "vCPU_hours": 0.47, "longest_run": "Our DFT code, r²SCAN single point with band energies (28 atoms, 12 k-points, bands at 26 k-points): 29 s on 16 vCPUs (Intel Xeon)"}, {"method": "r²SCAN", "program": "VASP 6.6.1", "values": {"formation energy": -0.777, "cohesive energy": 3.43}, "volume_above_measured_percent": 3.5}, {"method": "r²SCAN", "program": "ABINIT 10.8.3", "values": {"formation energy": -0.774}, "volume_above_measured_percent": 3.9}, {"method": "r²SCAN+D3", "program": "our DFT code", "values": {"formation energy": -0.791}, "volume_above_measured_percent": -0.9, "vCPU_hours": 0.38, "longest_run": "Our DFT code, r²SCAN+D3 relaxation (28 atoms, 12 k-points, 9 steps): 22 s on 16 vCPUs (AMD EPYC)"}, {"method": "r²SCAN+D4", "program": "our DFT code", "values": {"formation energy": -0.781}, "volume_above_measured_percent": 0.3, "vCPU_hours": 0.38, "longest_run": "Our DFT code, r²SCAN+D4 relaxation (28 atoms, 12 k-points, 8 steps): 19 s on 16 vCPUs (AMD EPYC)"}, {"method": "r²SCAN+rVV10", "program": "our DFT code", "values": {"formation energy": -0.793, "cohesive energy": 3.61}, "volume_above_measured_percent": -1.5, "vCPU_hours": 0.37, "longest_run": "Our DFT code, r²SCAN+rVV10 single point with band energies (28 atoms, 12 k-points, bands at 58 k-points): 30 s on 16 vCPUs (AMD EPYC)"}, {"method": "r²SCAN-L", "program": "VASP 6.6.1", "notes": ["In our tests this functional took one or more elements, which it isn't run on, to energies that seem too low by over 0.1 eV per atom. A compound could do the same."], "values": {"formation energy": -0.769}, "volume_above_measured_percent": 2.1}, {"method": "SCAN", "program": "VASP 6.6.1", "values": {"formation energy": -0.729}, "volume_above_measured_percent": 2.4}, {"method": "r²SCAN+rVV10, corrected for spin–orbit coupling", "program": "our DFT code", "structure_from": "r²SCAN+rVV10", "spin_orbit_shift_from": {"formation energy": "r²SCAN+rVV10+SOC in our DFT code"}, "values": {"formation energy": -0.745}, "vCPU_hours": 0.27, "longest_run": "Our DFT code, r²SCAN+rVV10+SOC single point with band energies (28 atoms, 12 k-points, bands at 14 k-points): 34 s on 16 vCPUs (AMD EPYC)"}, {"method": "r²SCAN, corrected for spin–orbit coupling", "program": "our DFT code", "structure_from": "r²SCAN", "spin_orbit_shift_from": {"formation energy": "r²SCAN+SOC in our DFT code"}, "values": {"formation energy": -0.731}, "vCPU_hours": 0.22, "longest_run": "Our DFT code, r²SCAN+SOC single point with band energies (28 atoms, 9 k-points, with a search for the band edges over many further k-points): 27 s on 16 vCPUs (AMD EPYC)"}], "hybrid functionals": [{"method": "B3LYP", "program": "our DFT code", "values": {"formation energy": -0.725}, "volume_above_measured_percent": 17.7, "vCPU_hours": 2.4, "longest_run": "Our DFT code, B3LYP relaxation (28 atoms, 9 k-points, 9 steps): 2.0 min on 32 vCPUs (Intel Xeon)"}, {"method": "HSE06", "program": "our DFT code", "values": {"formation energy": -0.717}, "volume_above_measured_percent": 6.4, "vCPU_hours": 1.9, "longest_run": "Our DFT code, HSE06 relaxation (28 atoms, 9 k-points, 8 steps): 73 s on 32 vCPUs (AMD EPYC)"}, {"method": "HSE06", "program": "VASP 6.6.1", "values": {"formation energy": -0.708}, "volume_above_measured_percent": 6.7}, {"method": "HSE06+D3", "program": "our DFT code", "values": {"formation energy": -0.777}, "volume_above_measured_percent": -5.5, "vCPU_hours": 2.8, "longest_run": "Our DFT code, HSE06+D3 relaxation (28 atoms, 9 k-points, 9 steps): 3.6 min on 32 vCPUs (Intel Xeon)"}, {"method": "HSEsol", "program": "our DFT code", "values": {"formation energy": -0.73}, "volume_above_measured_percent": -1.1, "vCPU_hours": 7.2, "longest_run": "Our DFT code, HSEsol relaxation (28 atoms, 9 k-points, 10 steps): 9.9 min on 32 vCPUs (AMD EPYC)"}, {"method": "PBE0", "program": "our DFT code", "values": {"formation energy": -0.727}, "volume_above_measured_percent": 6.2, "vCPU_hours": 1.6, "longest_run": "Our DFT code, PBE0 relaxation (28 atoms, 9 k-points, 9 steps): 77 s on 32 vCPUs (AMD EPYC)"}, {"method": "r²SCAN0", "program": "our DFT code", "values": {"formation energy": -0.788}, "volume_above_measured_percent": 3.9, "vCPU_hours": 1.5, "longest_run": "Our DFT code, r²SCAN0 relaxation (28 atoms, 9 k-points, 7 steps): 58 s on 32 vCPUs (AMD EPYC)"}, {"method": "r²SCANh", "program": "our DFT code", "values": {"formation energy": -0.783}, "volume_above_measured_percent": 3.8, "vCPU_hours": 1.7, "longest_run": "Our DFT code, r²SCAN single point with band energies (28 atoms, 12 k-points, bands at 58 k-points): 74 s on 16 vCPUs (AMD EPYC)"}, {"method": "HSE06, corrected for spin–orbit coupling", "program": "our DFT code", "structure_from": "HSE06", "spin_orbit_shift_from": {"formation energy": "r²SCAN+SOC in our DFT code"}, "values": {"formation energy": -0.671}, "vCPU_hours": 1.9, "longest_run": "Our DFT code, HSE06+SOC single point with band energies (28 atoms, 9 k-points, bands at 4 k-points): 10 min on 8 vCPUs (AMD EPYC)"}]}, "without_a_value": [{"methods": ["AM05 in VASP"], "why": "It ran, and gave no value of this that we count. Its report says: Elemental S couldn't be calculated in AM05, so there is no formation energy."}, {"methods": ["OFR2 in VASP"], "why": "Our set-up doesn't run it."}]}